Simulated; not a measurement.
{"series": "H on the dangling bonds in a stack of HfO₂/SiO₂ on Si(001)", "what_changes": "the site", "about": "These values are gathered from the members' own records, and the series may have further members that aren't given here. A pair of members is compared in the methods that have both. The methods disagree on it if two put it in opposite orders, each by more than any stated margin, and it's otherwise too close to tell if one is within that margin. Signs are counted likewise. A percentage is null where the mean size is within the margin. Agreement between methods doesn't show that they're right.", "quantities": [{"quantity": "the binding energy against the free atoms or radicals, in eV, with the Fermi level at mid-gap in Si", "methods_and_checks": ["Plane-wave PAW DFT, with waves that fade out about a cutoff of 510 eV and end at 561, the one k-point (¼, ¼, ¼) and 0.01 eV of Gaussian smearing. The meta-GGA r²SCAN and the screened hybrid HSE06 each relaxed all the atoms, at a fixed lattice. The learned potential PET-MAD proposed the forms. Each defect is in its lowest held charge, and a group such as OH is whole unless a note says otherwise. A layer's band edges are calculated apart, in the same functional on a k-mesh, and lined up by the potential at its inner atoms. They are the bulk material's, and lack a thin layer's confinement, though a monolayer's are those of the lone sheet. A crystal's have r²SCAN's shift from spin–orbit coupling, which nothing else has, and a glass's lie in the tails of its bands. Against 10 measured activation energies of H₂'s reaction with dangling bonds and of the H's loss, with zero-point terms, HSE06 was 0.35 eV off on average (16% of their size). That missed our marks, but beat predicting no change between like cases. The others' mean misses were: HISS 0.36 eV (17%), r²SCAN 0.39 eV (18%). At the Si and Ge of a channel, its barriers counted from H₂ in the gas were on average 0.33 eV too low (21%), and its energies to free an H atom 0.48 eV too high (18%). Some of the measured barriers count from H₂ dissolved in the oxide, which could move that first error by 0.1 eV (6%) either way. Those are all in Si, SiGe, SiC or SiO₂, and no other material's, passivant's or step's energy was checked. r²SCAN's anharmonic X–H stretches were on average 2.6% from 12 measured ones, some of them on free surfaces. That failed our check, as it did no better between like cases than predicting no change. Against 10 measured levels of dangling bonds at Si and SiC under SiO₂, HSE06 was 0.58 eV off on average (28% of the gap). That failed our check, as it did no better between like cases than predicting no change. On Si its +1/0 levels were on average 0.31 eV too low (28%), and its 0/−1 levels 0.13 eV too high (12%). On SiC those of a C adatom over a second-layer C, which may not be the measured centre, were 2.01 eV too high (62%). Against 46 measured levels of main-group defects in bulk crystals, placed in the middle of such stacks' channels, HSE06 gave a value for 43, and was 0.13 eV off on average (7% of the gap). That missed our marks, but beat predicting no change between like cases. Against 24 measured levels of transition metals placed likewise, HSE06 was 0.18 eV off on average (13% of the gap). That passed our check. Against 9 measured levels in insulators, which are less surely assigned, HSE06 gave a value for 7, and was 0.54 eV off on average (8% of the insulator's calculated gap), mostly too low. That missed our marks, but beat predicting no change between like cases. Against 36 measured valence offsets at insulators, HSE06 was 0.73 eV off on average (36% of their size), mostly too low. That missed our marks, but beat predicting no change between like cases. HSE06's isotropic hyperfine couplings were a median of 22% from 9 measured ones. That missed our marks, but beat predicting no change between like cases. For HfO₂/SiO₂ on Si(001), the HSE06 barrier for holes from Si into amorphous SiO₂, as a mean over its interfaces, is 0.61 eV (14%) under the median of 4 laboratories' measurements. For HfO₂/SiO₂ on Si(001), the HSE06 barrier for holes from amorphous HfO₂ into amorphous SiO₂, as a mean over its interfaces, is 0.54 eV (53%) under the median of 2 laboratories' measurements. For HfO₂/SiO₂ on Si(001), the HSE06 barrier for electrons from the valence edge of Si into amorphous SiO₂, as a mean over its interfaces, is 0.63 eV (15%) under the median of 2 laboratories' measurements. "], "members": [{"member": "a dangling bond on Si, backed by three Si, at H104, 0.6 Å into the Si from interface 1, the upper (001) face of Si under SiO₂", "HSE06": 3.45, "HISS": 3.5, "r²SCAN": 3.46}, {"member": "a dangling bond on Si, backed by three Si, at H116, 0.7 Å into the Si from interface 4, the lower (001) face of Si under SiO₂", "note": "Bare: In r²SCAN the search found a lower electronic state for charge +1, whose energy is given without a relaxation of its own.", "HSE06": 3.3, "HISS": 3.37, "r²SCAN": 3.32}, {"member": "a dangling bond on Si, backed by two Si and one O, at H102, 0.6 Å into the Si from interface 1, the upper (001) face of Si under SiO₂", "HSE06": 3.52, "HISS": 3.6, "r²SCAN": 3.55}, {"member": "a dangling bond on Si, backed by two Si and one O, at H114, 0.5 Å into the Si from interface 4, the lower (001) face of Si under SiO₂", "HSE06": 3.64, "HISS": 3.7, "r²SCAN": 3.65}], "agreement": {"margin": 0.05, "all methods": {"on_each_member's_sign": {"agree": 4, "disagree": 0}, "on_each_pair's_order": {"agree": 6, "disagree": 0}}, "HISS against HSE06": {"on_each_member's_sign": {"agree": 4, "disagree": 0}, "on_each_pair's_order": {"agree": 6, "disagree": 0}, "mean_difference": 0.065, "mean_absolute_difference_as_percent_of_the_mean_size": 1.9, "mean_absolute_difference_in_changes_between_members_as_percent_of_their_mean_size": 9.2}, "r²SCAN against HSE06": {"on_each_member's_sign": {"agree": 4, "disagree": 0}, "on_each_pair's_order": {"agree": 6, "disagree": 0}, "mean_difference": 0.0175, "mean_absolute_difference_as_percent_of_the_mean_size": 0.5, "mean_absolute_difference_in_changes_between_members_as_percent_of_their_mean_size": 6.4}}}, {"quantity": "the energy that passivation takes up, in eV, with atoms exchanged with their elements and the Fermi level at mid-gap in Si", "methods_and_checks": ["Plane-wave PAW DFT, with waves that fade out about a cutoff of 510 eV and end at 561, the one k-point (¼, ¼, ¼) and 0.01 eV of Gaussian smearing. The meta-GGA r²SCAN and the screened hybrid HSE06 each relaxed all the atoms, at a fixed lattice. The learned potential PET-MAD proposed the forms. Each defect is in its lowest held charge, and a group such as OH is whole unless a note says otherwise. A layer's band edges are calculated apart, in the same functional on a k-mesh, and lined up by the potential at its inner atoms. They are the bulk material's, and lack a thin layer's confinement, though a monolayer's are those of the lone sheet. A crystal's have r²SCAN's shift from spin–orbit coupling, which nothing else has, and a glass's lie in the tails of its bands. Against 10 measured activation energies of H₂'s reaction with dangling bonds and of the H's loss, with zero-point terms, HSE06 was 0.35 eV off on average (16% of their size). That missed our marks, but beat predicting no change between like cases. The others' mean misses were: HISS 0.36 eV (17%), r²SCAN 0.39 eV (18%). At the Si and Ge of a channel, its barriers counted from H₂ in the gas were on average 0.33 eV too low (21%), and its energies to free an H atom 0.48 eV too high (18%). Some of the measured barriers count from H₂ dissolved in the oxide, which could move that first error by 0.1 eV (6%) either way. Those are all in Si, SiGe, SiC or SiO₂, and no other material's, passivant's or step's energy was checked. r²SCAN's anharmonic X–H stretches were on average 2.6% from 12 measured ones, some of them on free surfaces. That failed our check, as it did no better between like cases than predicting no change. Against 10 measured levels of dangling bonds at Si and SiC under SiO₂, HSE06 was 0.58 eV off on average (28% of the gap). That failed our check, as it did no better between like cases than predicting no change. On Si its +1/0 levels were on average 0.31 eV too low (28%), and its 0/−1 levels 0.13 eV too high (12%). On SiC those of a C adatom over a second-layer C, which may not be the measured centre, were 2.01 eV too high (62%). Against 46 measured levels of main-group defects in bulk crystals, placed in the middle of such stacks' channels, HSE06 gave a value for 43, and was 0.13 eV off on average (7% of the gap). That missed our marks, but beat predicting no change between like cases. Against 24 measured levels of transition metals placed likewise, HSE06 was 0.18 eV off on average (13% of the gap). That passed our check. Against 9 measured levels in insulators, which are less surely assigned, HSE06 gave a value for 7, and was 0.54 eV off on average (8% of the insulator's calculated gap), mostly too low. That missed our marks, but beat predicting no change between like cases. Against 36 measured valence offsets at insulators, HSE06 was 0.73 eV off on average (36% of their size), mostly too low. That missed our marks, but beat predicting no change between like cases. HSE06's isotropic hyperfine couplings were a median of 22% from 9 measured ones. That missed our marks, but beat predicting no change between like cases. For HfO₂/SiO₂ on Si(001), the HSE06 barrier for holes from Si into amorphous SiO₂, as a mean over its interfaces, is 0.61 eV (14%) under the median of 4 laboratories' measurements. For HfO₂/SiO₂ on Si(001), the HSE06 barrier for holes from amorphous HfO₂ into amorphous SiO₂, as a mean over its interfaces, is 0.54 eV (53%) under the median of 2 laboratories' measurements. For HfO₂/SiO₂ on Si(001), the HSE06 barrier for electrons from the valence edge of Si into amorphous SiO₂, as a mean over its interfaces, is 0.63 eV (15%) under the median of 2 laboratories' measurements. "], "members": [{"member": "a dangling bond on Si, backed by three Si, at H104, 0.6 Å into the Si from interface 1, the upper (001) face of Si under SiO₂", "HSE06": -1.19, "HISS": -1.24, "r²SCAN": -1.12}, {"member": "a dangling bond on Si, backed by three Si, at H116, 0.7 Å into the Si from interface 4, the lower (001) face of Si under SiO₂", "note": "Bare: In r²SCAN the search found a lower electronic state for charge +1, whose energy is given without a relaxation of its own.", "HSE06": -1.03, "HISS": -1.11, "r²SCAN": -0.99}, {"member": "a dangling bond on Si, backed by two Si and one O, at H102, 0.6 Å into the Si from interface 1, the upper (001) face of Si under SiO₂", "HSE06": -1.26, "HISS": -1.34, "r²SCAN": -1.22}, {"member": "a dangling bond on Si, backed by two Si and one O, at H114, 0.5 Å into the Si from interface 4, the lower (001) face of Si under SiO₂", "HSE06": -1.37, "HISS": -1.44, "r²SCAN": -1.32}], "agreement": {"margin": 0.05, "all methods": {"on_each_member's_sign": {"agree": 4, "disagree": 0}, "on_each_pair's_order": {"agree": 6, "disagree": 0}}, "HISS against HSE06": {"on_each_member's_sign": {"agree": 4, "disagree": 0}, "on_each_pair's_order": {"agree": 6, "disagree": 0}, "mean_difference": -0.07, "mean_absolute_difference_as_percent_of_the_mean_size": 5.8, "mean_absolute_difference_in_changes_between_members_as_percent_of_their_mean_size": 9.2}, "r²SCAN against HSE06": {"on_each_member's_sign": {"agree": 4, "disagree": 0}, "on_each_pair's_order": {"agree": 6, "disagree": 0}, "mean_difference": 0.05, "mean_absolute_difference_as_percent_of_the_mean_size": 4.1, "mean_absolute_difference_in_changes_between_members_as_percent_of_their_mean_size": 9.2}}}]}